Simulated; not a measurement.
{"material": "amorphous SiO₂/largely crystalline HfO₂ with an oxide layer of 75% Li and 25% Ta", "family": "dipole layers between amorphous silica and largely crystalline hafnia", "design": {"dopant": "Ta", "codopant": "Li", "share": 75}, "added_cations_1e14_per_cm2": {"Li": 5.44, "Ta": 1.81}, "method": "Learned potentials made this structure. NEP89 quenched the two films, and PET-MAD relaxed them, and then, with every mass set to 25 u, melted the middle of the stack at 5000 K, held it at 3200 K for 4.5 ps, cooled it to 1400 K in 9 ps and then to 100 K, and relaxed it. r²SCAN at 500 eV (PAW, Γ point, dipole correction) then relaxed it for up to 12 steps, towards 0.12 eV/Å. Atoms tagged 0 stayed where the potentials put them, and those tagged 2 moved as one body. The undoped stacks' and crystalline oxides' values were calculated beforehand in the DFT code, with the same PAW files. A threshold shift is the vacuum step of a blank, which is the same stack with a layer of HfO₂, less this stack's.", "check_against_measurements": "This method missed its check: for six elements, differences between mean shifts were 0.32 V off, where 0.25 was allowed and predicting no change gives 0.44. That supports a large change's direction, and not its size. The other quantities are unchecked. No measured shift was compared for Li.", "limits": "There is no silicon channel, gate metal or fixed charge, and the layer was put at the interface by hand. The potentials have no explicit long-range electrostatics. PET-MAD's energies favour large dipoles more than r²SCAN's do, so it probably exaggerates differences between layers. The slab's free faces can set its gap. The melt's height is fixed by an assumed volume for each oxide, which the added thickness mostly repeats.", "note": "This is one small glass. Its step scatters from glass to glass by 0.6 to 1.2 V, depending on the layer, so only the mean of many is a prediction. A state's shares are as the DFT code divides it among the atoms, and another division would give other shares.", "zero_of_the_shifts": "The blank only adds HfO₂ to HfO₂, which should shift nothing, yet its vacuum step lies 0.26 ± 0.05 V from that of the stack with no layer, for an unknown cause. So the zero of these shifts is unsure by about that much, and those from the blank were mostly more negative than the measured ones.", "threshold_shift_of_all_cells_V": {"mean": -0.899, "standard_error": 0.077, "cells": 127, "mean_from_the_stack_with_no_layer": -0.644}, "r2SCAN": {"vacuum_step_hafnia_less_silica_eV": -0.325, "slab_gap_eV": 3.799, "highest_filled_state_shares": {"Si": 0.0, "O": 0.93, "Hf": 0.06, "Ta": 0.0, "Li": 0.01}, "lowest_empty_state_shares": {"Si": 0.0, "O": 0.34, "Hf": 0.13, "Ta": 0.53, "Li": 0.01}, "threshold_shift_V": -0.916, "largest_force_left_eV_per_angstrom": 0.109, "dopants": {"Li": {"effective_coordination_number": 3.52, "oxygen_bond_angstrom": 1.95, "share_of_its_oxygens_on_Si": 0.5, "share_of_its_oxygens_on_Hf": 0.75}, "Ta": {"effective_coordination_number": 4.92, "oxygen_bond_angstrom": 1.945, "share_of_its_oxygens_on_Si": 0.36, "share_of_its_oxygens_on_Hf": 0.73}}, "Si_O_Si_bridges": 39, "oxygens_on_one_Si": 17, "O_O_bonds": 0}, "structure_from_the_learned_potentials": {"cell_angstrom": [10.5, 10.5, 28.0], "elements": "Si Si O O O O Si Si O Si Si Si O O Si O O O O O Si Si Si O Si Si O O Si Si O Si O O O O O Si Si O O O O O O O O O O O Si O Si O O O Si O O O Si O O O O O O O O Si Si O O O O O Hf Hf Hf O O O Hf O O O O O Hf O Hf O Hf O O O O Hf O O Hf O Hf Hf Hf O O Hf Hf O Hf O O O O O Hf O O O O O Hf Hf Hf O Hf O Hf O O O O O O Hf O O O O O Hf O Hf Ta O Li Li O Li Li O O Li O O Ta O Li O", "tags": "1110111010001000001010101001111100010000111001100100101001011110011001011121111112121222212121211222122211121122221211122121211222111122222211211111111111111111", "positions_angstrom": [[1.666, 2.254, 12.239], [8.136, 1.06, 9.278], [1.964, 5.677, 9.608], [2.651, 1.291, 7.278], [1.164, 3.314, 13.315], [5.766, 8.463, 14.598], [3.572, 0.338, 13.874], [8.625, 1.405, 6.169], [4.785, 6.767, 12.852], [2.862, 2.906, 7.209], [1.826, 6.92, 8.561], [10.411, 3.842, 6.119], [2.622, 10.289, 15.103], [6.499, 3.457, 7.442], [7.624, 4.631, 7.486], [4.256, 3.054, 6.287], [7.015, 5.874, 6.662], [8.949, 10.359, 5.746], [3.962, 9.437, 13.074], [7.37, 8.236, 5.62], [9.587, 0.501, 11.808], [3.783, 0.12, 7.316], [2.779, 4.32, 10.075], [3.461, 9.398, 6.284], [4.441, 8.067, 13.81], [7.291, 8.768, 8.827], [8.755, 1.414, 7.812], [8.524, 7.684, 15.534], [8.442, 1.243, 14.343], [8.287, 4.006, 10.402], [7.278, 2.217, 14.909], [1.841, 6.689, 14.232], [2.096, 7.242, 5.415], [6.136, 8.044, 7.936], [7.091, 1.838, 5.682], [2.355, 5.887, 12.911], [9.135, 4.276, 7.032], [0.604, 6.722, 5.903], [6.324, 7.329, 6.473], [3.176, 3.6, 8.667], [8.493, 1.304, 12.709], [9.678, 9.536, 12.515], [7.747, 2.483, 10.016], [7.843, 4.937, 9.05], [9.776, 2.42, 5.537], [7.494, 7.914, 10.142], [1.811, 8.312, 9.417], [1.421, 3.504, 6.702], [3.222, 7.095, 7.738], [9.8, 4.349, 10.625], [3.409, 7.758, 6.26], [8.639, 8.682, 7.867], [8.179, 5.291, 13.182], [4.869, 7.239, 5.751], [4.338, 7.961, 10.532], [10.0, 7.893, 5.638], [8.78, 8.806, 6.219], [0.504, 1.224, 11.828], [7.026, 10.352, 9.074], [7.534, 4.646, 11.788], [3.927, 5.35, 12.673], [7.186, 5.294, 14.455], [2.03, 3.162, 10.921], [5.224, 0.85, 7.091], [3.758, 9.966, 8.777], [9.838, 1.816, 14.945], [3.954, 4.848, 11.106], [0.204, 5.249, 5.282], [0.657, 6.54, 7.52], [3.393, 8.677, 9.599], [5.748, 2.313, 6.57], [9.211, 0.357, 10.257], [6.091, 9.519, 19.15], [0.933, 4.16, 17.317], [7.915, 2.437, 22.713], [4.733, 9.41, 17.022], [5.22, 7.767, 18.553], [2.564, 2.668, 17.609], [10.128, 7.841, 18.582], [6.775, 0.523, 17.105], [3.149, 7.551, 14.763], [2.665, 5.941, 22.706], [9.856, 4.149, 18.45], [10.357, 2.44, 22.655], [9.087, 9.64, 18.501], [7.917, 5.935, 22.708], [2.658, 9.44, 22.71], [10.31, 7.692, 20.699], [9.062, 7.689, 22.285], [1.064, 2.256, 19.033], [6.475, 9.436, 21.185], [6.449, 2.375, 19.028], [9.062, 0.686, 22.287], [8.975, 6.1, 18.186], [7.588, 4.183, 20.896], [1.08, 9.427, 19.098], [4.432, 4.256, 13.748], [3.809, 0.688, 22.285], [5.061, 0.687, 20.701], [7.59, 0.684, 20.899], [5.062, 0.817, 18.356], [5.061, 7.686, 20.698], [3.809, 7.69, 22.282], [3.811, 4.189, 22.287], [6.722, 9.268, 16.131], [3.319, 7.534, 17.904], [1.458, 5.612, 15.374], [1.225, 5.942, 21.179], [5.224, 3.988, 18.524], [5.936, 5.896, 19.075], [6.475, 5.936, 21.184], [7.589, 7.688, 20.897], [5.061, 4.187, 20.702], [10.312, 0.688, 20.7], [6.271, 4.388, 16.731], [10.358, 5.941, 22.652], [0.294, 3.652, 15.145], [1.887, 2.536, 15.722], [3.047, 0.563, 17.924], [2.339, 7.692, 20.891], [2.34, 0.691, 20.894], [6.638, 7.495, 17.142], [6.474, 2.434, 21.186], [2.01, 6.046, 17.377], [1.222, 9.441, 21.18], [0.919, 6.051, 19.056], [2.544, 9.42, 16.961], [10.353, 9.441, 22.655], [1.226, 2.44, 21.182], [2.664, 2.44, 22.711], [0.704, 0.22, 16.936], [0.914, 7.847, 17.022], [9.159, 2.085, 18.311], [3.44, 4.667, 17.697], [5.1, 9.436, 22.653], [9.062, 4.185, 22.283], [5.106, 2.436, 22.659], [5.108, 5.94, 22.658], [7.91, 9.437, 22.718], [2.34, 4.19, 20.896], [9.066, 4.206, 16.504], [5.439, 3.015, 15.052], [10.312, 4.186, 20.697], [7.692, 5.77, 16.398], [9.26, 8.27, 13.888], [0.547, 7.658, 13.985], [0.278, 4.553, 12.145], [7.724, 2.291, 16.95], [4.648, 2.438, 16.804], [1.061, 0.934, 15.273], [5.98, 7.388, 11.112], [8.459, 6.947, 12.846], [2.825, 1.269, 12.769], [8.701, 6.554, 9.984], [8.254, 10.099, 14.731], [3.926, 2.514, 19.127], [10.423, 0.596, 18.548], [9.608, 4.74, 13.674], [7.709, 0.544, 18.81], [4.816, 1.228, 14.37]]}, "structure_after_r2SCAN": {"cell_angstrom": [10.5, 10.5, 28.0], "elements": "Si Si O O O O Si Si O Si Si Si O O Si O O O O O Si Si Si O Si Si O O Si Si O Si O O O O O Si Si O O O O O O O O O O O Si O Si O O O Si O O O Si O O O O O O O O Si Si O O O O O Hf Hf Hf O O O Hf O O O O O Hf O Hf O Hf O O O O Hf O O Hf O Hf Hf Hf O O Hf Hf O Hf O O O O O Hf O O O O O Hf Hf Hf O Hf O Hf O O O O O O Hf O O O O O Hf O Hf Ta O Li Li O Li Li O O Li O O Ta O Li O", "tags": "1110111010001000001010101001111100010000111001100100101001011110011001011121111112121222212121211222122211121122221211122121211222111122222211211111111111111111", "positions_angstrom": [[1.709, 2.157, 12.102], [8.148, 1.03, 9.26], [1.964, 5.682, 9.607], [2.651, 1.291, 7.278], [1.177, 3.188, 13.179], [5.812, 8.391, 14.366], [3.6, 0.197, 13.652], [8.625, 1.405, 6.169], [4.85, 6.643, 12.714], [2.862, 2.906, 7.209], [1.826, 6.92, 8.561], [10.411, 3.842, 6.119], [2.639, 10.141, 14.857], [6.499, 3.457, 7.442], [7.624, 4.631, 7.486], [4.256, 3.054, 6.287], [7.015, 5.874, 6.662], [8.949, 10.359, 5.746], [3.964, 9.295, 12.843], [7.37, 8.236, 5.62], [9.67, 0.373, 11.668], [3.783, 0.12, 7.316], [2.781, 4.32, 10.044], [3.461, 9.398, 6.284], [4.473, 7.962, 13.624], [7.291, 8.768, 8.827], [8.755, 1.414, 7.812], [8.605, 7.564, 15.388], [8.468, 1.097, 14.154], [8.303, 3.945, 10.341], [7.303, 2.073, 14.694], [1.888, 6.554, 14.055], [2.096, 7.242, 5.415], [6.136, 8.044, 7.936], [7.091, 1.838, 5.682], [2.415, 5.767, 12.735], [9.135, 4.276, 7.032], [0.604, 6.722, 5.903], [6.324, 7.329, 6.473], [3.176, 3.6, 8.667], [8.546, 1.173, 12.525], [9.778, 9.407, 12.352], [7.737, 2.435, 9.984], [7.843, 4.937, 9.05], [9.776, 2.42, 5.537], [7.492, 7.917, 10.14], [1.811, 8.314, 9.411], [1.421, 3.504, 6.702], [3.222, 7.095, 7.738], [9.826, 4.254, 10.529], [3.409, 7.758, 6.26], [8.639, 8.682, 7.867], [8.228, 5.219, 13.06], [4.869, 7.239, 5.751], [4.355, 7.879, 10.438], [10.0, 7.893, 5.638], [8.78, 8.806, 6.219], [0.584, 1.098, 11.672], [7.026, 10.352, 9.074], [7.547, 4.576, 11.701], [3.992, 5.237, 12.548], [7.208, 5.246, 14.297], [2.022, 3.149, 10.844], [5.224, 0.85, 7.091], [3.758, 9.966, 8.777], [9.862, 1.654, 14.754], [4.04, 4.764, 10.985], [0.204, 5.249, 5.282], [0.657, 6.54, 7.52], [3.392, 8.68, 9.601], [5.748, 2.313, 6.57], [9.282, 0.281, 10.119], [6.124, 9.295, 18.866], [0.943, 3.955, 17.079], [7.904, 2.21, 22.436], [4.734, 9.21, 16.782], [5.217, 7.56, 18.294], [2.565, 2.464, 17.368], [10.115, 7.634, 18.308], [6.764, 0.364, 16.854], [3.191, 7.43, 14.59], [2.655, 5.715, 22.43], [9.874, 3.941, 18.223], [10.346, 2.213, 22.379], [9.077, 9.422, 18.198], [7.906, 5.709, 22.431], [2.648, 9.214, 22.433], [10.3, 7.466, 20.422], [9.051, 7.462, 22.009], [1.058, 2.031, 18.766], [6.464, 9.21, 20.908], [6.45, 2.164, 18.761], [9.052, 0.459, 22.011], [8.967, 5.89, 17.986], [7.577, 3.957, 20.619], [1.071, 9.214, 18.823], [4.47, 4.124, 13.604], [3.798, 0.461, 22.009], [5.05, 0.46, 20.424], [7.579, 0.458, 20.623], [5.044, 0.605, 18.105], [5.051, 7.459, 20.422], [3.798, 7.463, 22.006], [3.801, 3.962, 22.01], [6.768, 9.103, 15.935], [3.322, 7.334, 17.662], [1.519, 5.439, 15.16], [1.215, 5.715, 20.903], [5.216, 3.772, 18.276], [5.954, 5.68, 18.793], [6.464, 5.709, 20.908], [7.578, 7.462, 20.621], [5.05, 3.961, 20.426], [10.302, 0.461, 20.423], [6.296, 4.146, 16.496], [10.347, 5.714, 22.376], [0.301, 3.485, 14.988], [1.9, 2.328, 15.49], [3.029, 0.355, 17.656], [2.328, 7.466, 20.614], [2.33, 0.465, 20.617], [6.614, 7.284, 16.872], [6.464, 2.207, 20.909], [2.035, 5.846, 17.153], [1.212, 9.215, 20.904], [0.908, 5.823, 18.794], [2.545, 9.212, 16.702], [10.342, 9.215, 22.378], [1.215, 2.214, 20.906], [2.653, 2.214, 22.434], [0.681, -0.026, 16.647], [0.921, 7.629, 16.77], [9.166, 1.868, 18.05], [3.451, 4.46, 17.46], [5.089, 9.21, 22.376], [9.052, 3.959, 22.006], [5.095, 2.21, 22.382], [5.097, 5.714, 22.382], [7.9, 9.211, 22.441], [2.329, 3.964, 20.619], [9.066, 4.012, 16.3], [5.455, 2.82, 14.856], [10.301, 3.96, 20.42], [7.677, 5.58, 16.239], [9.322, 8.161, 13.744], [0.602, 7.518, 13.803], [0.32, 4.431, 12.026], [7.689, 2.143, 16.771], [4.639, 2.233, 16.576], [1.064, 0.748, 15.024], [5.976, 7.291, 11.029], [8.534, 6.85, 12.672], [2.904, 1.179, 12.555], [8.668, 6.53, 10.108], [8.286, 9.958, 14.532], [3.918, 2.292, 18.886], [10.421, 0.376, 18.264], [9.642, 4.64, 13.544], [7.704, 0.343, 18.562], [4.87, 1.042, 14.151]]}, "run_times": ["melt and quench of 2 cells with the learned potential PET-MAD, 64 runs (160 atoms): 2,686 to 5,239 s each on 4 vCPUs (AMD EPYC, Intel Xeon).", "r²SCAN relaxation, 127 runs (160 atoms): 99 to 911 s each on 16 vCPUs (AMD EPYC, Intel Xeon).", "HSE06 single point, 3 runs (160 atoms): 622 to 738 s each on 16 vCPUs (Intel Xeon)."]}